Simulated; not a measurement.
{"property": "migration barrier, by several methods", "host": "HfO2", "host_structure": "polar orthorhombic", "defect": "interstitial B", "charge": 3, "unpaired_electrons": 0, "definition": "The highest point of the lowest path that was found on which the guest can travel without end in at least one direction, counted from the defect's lowest form (a form is a relaxed local minimum), at a fixed charge and spin. As for diffusion in equilibrium, the path needn't pass through that form, though a guest that starts there has to get out of it first. The guest may take a host atom's site while that atom stays beside it (within 3.3 Å for the lowest form, unless the path has a lower one, and about 4.7 Å on the way, or 0.3 Å more in the larger cell). It leaves out the energy to form the defect, and any trapping at others. That path is r²SCAN's, for travel along [0 0 1]. A rough first look in r²SCAN tried the charges +3, +1 and −1. This one was taken as the lowest of those over part of the gap. It needn't be the stable one at a given Fermi level.", "in_every_method": "The structures are r²SCAN's, in fixed supercells on the host's r²SCAN lattice, and the other methods' values are at those. A method shares the doubts of those that it builds on. There is no zero-point, thermal or spin–orbit term, and the two functionals have no added dispersion term. The values are for supercells with no spin polarisation, and a state with opposite moments on two parts of the defect can be lower. A charged cell has a uniform background, and no correction, which would nearly cancel in a barrier.", "check_against_measurements": "The only measured barriers of interstitials in oxides were of H, Li and He in TiO₂, SnO₂ and In₂O₃. The methods agreed far better with each other than with those. The search can miss a lower form or path, which no later method would mend, and a measured barrier can include trapping or be along a harder direction.", "methods": [{"method": "r²SCAN", "program": "dft", "how": "Plane-wave PAW DFT, on the host's r²SCAN lattice, with the supercell fixed and all atoms free. Forms were relaxed from many starts and joined by climbing-image elastic bands, in r²SCAN at 420 eV, in 96 sites with one mean-value k-point. The search then went on from its low forms and hops in 288 sites with the Γ point. In all it took 154 relaxations and 123 bands in r²SCAN. r²SCAN's barrier is from single points on the deciding structures, at 520 eV with one mean-value k-point. Those runs were made earlier, and aren't among the times below.", "known_error": "It missed 5 measured barriers in oxides by 0.42 eV on average (at worst 1.16 too low).", "barrier_eV": 0.71}, {"method": "HSE06", "program": "dft", "how": "r²SCAN's value, plus the change from r²SCAN to HSE06 in self-consistent single points, in 96 sites at 520 eV with one mean-value k-point.", "known_error": "It missed 5 measured barriers in oxides by 0.44 eV on average (at worst 1.17 too low).", "barrier_eV": 0.68}, {"method": "RPA+ on r²SCAN's orbitals", "program": "dft", "how": "r²SCAN's value, plus the change from r²SCAN to exact exchange with random-phase correlation and a local short-range correction, evaluated once on r²SCAN's orbitals. That is for the whole cell of 96 sites at 500 eV, without the cores' correlation, at the one k-point (½, ½, 0).", "known_error": "It missed 5 measured barriers in oxides by 0.47 eV on average (at worst 1.16 too low). Another k-point moved its change by up to 0.24 eV in a test with a small gap, and by 0.03 or less in four others.", "barrier_eV": 0.68, "each_run_with_its_scf": ["32.2 minutes on 60 vCPUs, with 38 GiB", "66.9 minutes on 60 vCPUs, with 38 GiB"]}, {"method": "RPA+ on HSE06's orbitals", "program": "dft", "how": "HSE06's value, plus the change from HSE06 to exact exchange with random-phase correlation and a local short-range correction, evaluated once on HSE06's orbitals. That is for the whole cell of 96 sites at 500 eV, without the cores' correlation, at the one k-point (½, ½, 0).", "known_error": "It missed 5 measured barriers in oxides by 0.47 eV on average (at worst 1.16 too low). Other k-points moved its change by up to 0.05 eV in five hops in Si and Ge.", "barrier_eV": 0.68, "each_run_with_its_scf": ["93.9 minutes on 60 vCPUs, with 60 GiB", "42.1 minutes on 60 vCPUs, with 60 GiB"]}, {"method": "CCSD(T) embedded in RPA+", "program": "dft", "how": "The value in RPA+ on HSE06's orbitals, plus the change when coupled cluster with singles, doubles and perturbative triples replaces it for 40 electrons on and around 1 B and 5 O, in the same cell and at the same k-point. It keeps about 8 to 11 virtual natural orbitals for each occupied one, with an MP2 correction for more. The rest of the crystal stays in RPA+.", "known_error": "It missed 5 measured barriers in oxides by 0.46 eV on average (at worst 1.13 too low). A larger region or more virtual orbitals moved it by up to 0.03 eV in five simple closed-shell hops.", "barrier_eV": 0.68, "each_run_with_its_scf_and_rpa": ["154.8 minutes on 60 vCPUs, with 60 GiB", "158.8 minutes on 60 vCPUs, with 60 GiB"]}], "warnings_in_those_runs": {"correlation_precision": "With these settings, the correlated method runs partly below double precision."}, "structures": {"about": "r²SCAN's places in the smaller cell, in Å, of the atoms near the change, at the minimum and then at the saddle, where like atoms are paired by nearness. The saddle needn't lie beside the minimum, so the arrows needn't show a single hop, and an atom's periodic image may be nearer to the guest than the place that is shown. A star marks CCSD(T)'s region.", "unit_cell_ang": [[5.246, 0.0, 0.0], [0.0, 5.03, 0.0], [0.0, 0.0, 5.059]], "supercell_ang": [[10.493, 0.0, 0.0], [5.246, 10.061, 0.0], [5.246, 0.0, 10.118]], "atoms": ["B* 0.00 0.00 0.00 → -0.73 0.21 -0.97", "O* 1.31 0.37 0.09 → 1.56 0.31 0.11", "O* -0.99 0.92 0.20 → -1.20 1.01 0.05", "O* -0.34 -1.26 -0.43 → -0.61 -1.15 -0.64", "O* 0.14 1.02 -2.41 → 0.00 0.86 -1.96", "O* -2.47 0.33 -2.42 → -2.40 0.35 -2.30", "Hf 1.16 -0.72 -2.04 → 1.28 -0.82 -1.82", "Hf -1.64 2.07 -1.81 → -1.76 2.26 -1.82", "Hf -2.22 -0.74 0.93 → -2.14 -0.75 0.95", "Hf 0.75 2.30 0.91 → 0.76 2.07 0.79", "O -0.60 -1.61 2.03 → -0.57 -1.67 2.00", "O -0.51 -1.65 -3.00 → -0.46 -1.63 -3.03", "O 0.16 1.11 2.61 → 0.14 1.03 2.56", "O 2.21 -1.94 -0.55 → 2.18 -2.09 -0.48", "O -0.40 3.37 -0.47 → -0.41 3.37 -0.50", "Hf 0.71 -3.03 0.83 → 0.73 -3.09 0.92", "O -3.73 0.36 0.09 → -3.77 0.31 0.16", "O -3.03 -2.05 -0.47 → -3.06 -2.07 -0.44"]}, "run_times": ["r²SCAN single point, in the DFT code, 2 runs (97 atoms): 13 s each on 16 vCPUs (AMD EPYC).", "HSE06 single point, in the DFT code, 2 runs (97 atoms): 73 to 85 s each on 16 vCPUs (AMD EPYC).", "RPA+ single point on r²SCAN's orbitals, in the DFT code, 2 runs (97 atoms): 1,931 to 4,016 s each on 60 vCPUs (AMD EPYC, Intel Xeon).", "RPA+ single point on HSE06's orbitals, in the DFT code, 2 runs (97 atoms): 2,530 to 5,636 s each on 60 vCPUs (AMD EPYC, Intel Xeon).", "CCSD(T) within RPA+ single point on HSE06's orbitals, in the DFT code, 2 runs (97 atoms): 9,287 to 9,532 s each on 60 vCPUs (Intel Xeon)."]}